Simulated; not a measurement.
{"formula": "CaRhIn", "space_group": "Pnma", "property": "Bader charges", "method": {"name": "r²SCAN, with Bader's analysis of the density", "program": "our DFT code", "known_error": "In our tests on over 100 crystals, our DFT code's and VASP's mean charges of an element differed by 0.01 e in the median, and by about 0.3 e at most, in perchlorates, where our DFT code's match a calculation with all the electrons."}, "notes": ["A Bader charge is not an oxidation state: in a salt it's usually smaller, and in an alloy it also counts how the atoms share the space.", "Our own script averages the atoms' charges, and gives any maximum of the density on a bond between two like atoms of a non-metal or metalloid to those atoms.", "Electrons between the atoms, as in an electride, count as an atom's unless the density has a maximum there.", "The remaining notes are on the crystal's structure and ground state.", "A crystal with this formula and space group has been made, but this one began from another, predicted structure, and needn't have the same arrangement of atoms."], "caution": "The crystal's structure or ground state is in some doubt; see the notes after the results.", "values": {"mean_charges_e": {"Ca": 1.35, "Rh": -1.38, "In": 0.03}, "mean_basin_volumes_Å3": {"Ca": 14.1, "Rh": 28.0, "In": 23.3}}, "structure": {"cell": {"a": 7.304, "b": 4.339, "c": 8.254}, "sites": [["Ca", "4c", 0.0246, 0.25, 0.1766], ["Rh", "4c", 0.2786, 0.25, 0.8773], ["In", "4c", 0.1507, 0.25, 0.5669]], "relaxed_in": "r²SCAN", "starting_structure": "a calculated one from the Open Quantum Materials Database"}, "ground_state": {"method": "r²SCAN", "program": "our DFT code", "energy_above_hull_meV_per_atom": 0, "magnetic_order": "none"}, "notes_on_the_results": {"notes": ["The remaining notes are on the crystal's structure and ground state.", "The crystal's relaxation moved far from the starting structure."]}, "run_times": {"this_property": ["Our DFT code, r²SCAN single point with Bader charges (12 atoms, 360 k-points): 13 s on 16 vCPUs (AMD EPYC)."]}}